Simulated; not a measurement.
{"material": "amorphous La₆₅Si₃₅ oxide", "family": "amorphous high-κ oxides", "design": {"base": "La", "second": "Si", "second_percent": 35, "third": null, "third_percent": 0, "fourth": null, "fourth_percent": 0, "nitrogen": 0}, "nominal_atomic_percent": {"La": 24.3, "O": 62.62, "Si": 13.08}, "method": "One cell of this glass, which learned potentials quenched from the melt and DFT then relaxed. One cell's values scatter about the glass's. Springs kept the hot anions from pairing. So fast a quench leaves more disorder than a real glass has, and the composition may really crystallise or unmix. VASP then calculated the cells in r²SCAN+rVV10 at one k-point, without spin. A cell counts as relaxed if no force is over 0.15 eV/Å. A learned potential proposes how the ions follow a strain or a field, and directions in which it slides are pinned. That can leave one cell's modulus a fifth too high. The moduli are Voigt's averages, an upper bound. Neighbours are counted within 1.32 times the cation's usual distance to its three nearest anions, and their means are over the cations. The mean bond length averages each kind of bond's median. The formation energy is from the elements' crystals and molecules, whose runs had their own cutoff and k-meshes, with no correction. The electrons' responses are plain r²SCAN's. The spectrum is of independent electrons on a finer mesh, with the empty bands raised by HSE06's shift. Tauc's line is fitted where α is 30,000 to 200,000 per cm, and no gap is given where it ends well below the cells' lowest transitions. The index is at 633 nm, from ε∞ in a finite field, with that spectrum's dispersion.", "check_against_measurements": {"summary": "Against measurements on dense films and bulk glasses of oxides and oxynitrides, this method's mean error, and its root-mean-square error in a change, were: density 1% low and 5% (45 cases); Young's modulus 18% low and 21% (29 cases); index 1% high and 3% (34 cases); dielectric constant κ 3% low and 37% (76 cases); Tauc gap 13% low and 23% (31 cases, and 1 with no value). Over amorphous materials of all sorts, they were 1% high and 2% for 50 bond lengths, and 1% high and 13% for 53 coordination numbers. No formation energy or thermal conductivity was compared.", "properties": {"density": {"bar": "met", "least_change_taken_as_resolved": "12%"}, "Young's modulus": {"bar": "missed, with an error in a change of 21% (23% among films), against a bar of 11% and 64% for predicting no change", "least_change_taken_as_resolved": "26%"}, "refractive index": {"bar": "missed, with an error in a change of 4.1% among films, against a bar of 3.5% and 19% for predicting no change", "least_change_taken_as_resolved": "7%"}, "dielectric constant κ": {"bar": "missed, with an error in a change of 37% (45% among films), against a bar of 15% and 90% for predicting no change", "least_change_taken_as_resolved": "57%"}, "Tauc gap": {"bar": "missed, with an error in a change of 23%, against a bar of 9% and 39% for predicting no change", "least_change_taken_as_resolved": "26%"}, "mean bond length": {"bar": "missed, with an error in a change of 2.7% among films, against a bar of 2% and 22% for predicting no change", "least_change_taken_as_resolved": "4%"}, "mean coordination number": {"bar": "missed, with an error in a change of 13% (15% among films), against a bar of 10% and 69% for predicting no change", "least_change_taken_as_resolved": "17%"}}}, "atoms_in_the_cell": {"La": 24, "O": 62, "Si": 13}, "density_g_per_cm3": 5.112, "youngs_modulus_gpa": 69.86, "mean_coordination": 6.027, "mean_bond_length_angstrom": 2.305, "formation_energy_ev_per_atom": -3.509, "bulk_modulus_gpa": 67.749, "shear_modulus_gpa": 26.3, "failures": [], "structure_from_the_learned_potential": {"cubic_cell_side_angstrom": 11.538, "positions_angstrom": {"La": [[2.738, 10.746, 6.353], [1.057, 6.862, 6.628], [1.821, 1.553, 10.011], [9.074, 8.587, 2.04], [2.522, 11.37, 2.508], [10.978, 0.728, 7.245], [6.604, 1.575, 8.709], [7.24, 0.896, 1.193], [8.156, 5.545, 7.524], [8.721, 9.246, 5.787], [4.558, 3.255, 0.626], [6.372, 5.227, 3.023], [5.136, 1.456, 4.194], [4.738, 10.624, 10.35], [8.621, 9.973, 9.996], [5.556, 9.108, 3.12], [1.06, 6.927, 2.044], [10.712, 0.444, 1.044], [8.708, 2.212, 4.432], [10.174, 4.236, 1.634], [2.539, 3.799, 4.256], [0.154, 5.353, 9.775], [3.938, 5.202, 7.958], [6.602, 6.958, 11.318]], "O": [[4.894, 6.975, 4.012], [5.679, 8.923, 6.951], [10.587, 9.26, 4.206], [1.212, 4.325, 2.256], [2.968, 9.027, 2.035], [11.162, 5.209, 4.975], [5.708, 6.651, 8.448], [10.681, 2.725, 5.854], [4.942, 8.679, 0.415], [10.138, 0.762, 10.189], [1.29, 9.064, 7.522], [0.182, 11.412, 3.067], [6.839, 11.538, 10.472], [3.167, 8.843, 4.86], [4.143, 1.378, 10.348], [8.777, 10.737, 0.901], [11.402, 2.8, 9.133], [2.593, 9.141, 10.935], [1.593, 0.559, 8.005], [5.296, 10.899, 5.381], [9.057, 6.789, 5.399], [7.387, 10.959, 7.23], [0.603, 11.004, 5.596], [3.467, 6.662, 6.327], [11.316, 5.813, 0.362], [1.388, 4.176, 6.435], [0.178, 9.712, 9.919], [6.838, 2.824, 10.988], [6.664, 2.121, 6.029], [4.429, 3.705, 3.059], [1.959, 5.969, 8.584], [2.521, 2.109, 1.697], [4.391, 3.569, 5.952], [9.372, 1.899, 2.192], [6.859, 2.385, 2.977], [0.239, 9.064, 0.922], [1.424, 11.293, 0.091], [4.872, 11.252, 7.964], [8.042, 4.784, 0.891], [6.322, 8.973, 9.538], [9.756, 0.06, 5.034], [2.316, 3.782, 11.255], [6.065, 3.796, 7.939], [2.252, 6.38, 4.15], [0.19, 2.577, 0.542], [7.924, 7.875, 7.784], [5.423, 5.223, 0.81], [9.415, 3.348, 10.801], [2.836, 6.82, 0.575], [7.666, 9.562, 3.78], [7.783, 5.173, 9.853], [10.264, 9.957, 7.84], [6.819, 4.762, 5.637], [8.883, 2.214, 8.43], [8.57, 8.204, 11.304], [11.064, 7.484, 8.538], [10.548, 4.959, 7.452], [5.12, 11.535, 2.199], [8.92, 4.564, 3.804], [2.894, 0.97, 4.47], [10.276, 6.558, 2.938], [7.006, 7.408, 2.109]], "Si": [[11.314, 4.14, 6.275], [1.553, 3.26, 1.071], [3.505, 7.254, 4.788], [9.781, 5.857, 4.315], [5.866, 10.566, 6.851], [11.065, 10.793, 4.41], [9.949, 2.283, 9.651], [5.974, 3.574, 6.317], [3.385, 8.303, 0.639], [1.079, 9.723, 11.269], [7.903, 4.054, 10.995], [11.489, 9.04, 8.437], [6.362, 8.094, 8.182]]}}, "structure_relaxed_by_dft": {"cubic_cell_side_angstrom": 11.507, "positions_angstrom": {"La": [[2.753, 10.749, 6.343], [1.026, 6.837, 6.611], [1.845, 1.596, 9.962], [9.042, 8.56, 2.023], [2.499, 11.325, 2.514], [10.947, 0.74, 7.226], [6.57, 1.565, 8.71], [7.236, 0.857, 1.178], [8.124, 5.52, 7.523], [8.676, 9.217, 5.785], [4.567, 3.187, 0.658], [6.349, 5.21, 3.027], [5.133, 1.458, 4.164], [4.692, 10.59, 10.343], [8.581, 9.913, 9.928], [5.515, 9.073, 3.138], [1.055, 6.923, 2.071], [10.706, 0.461, 0.993], [8.681, 2.192, 4.418], [10.146, 4.232, 1.641], [2.506, 3.717, 4.251], [0.107, 5.363, 9.766], [3.905, 5.187, 7.918], [6.573, 6.923, 11.287]], "O": [[4.866, 6.924, 4.018], [5.77, 8.879, 6.855], [10.587, 9.189, 4.284], [1.191, 4.308, 2.264], [2.928, 9.014, 2.015], [11.132, 5.21, 4.978], [5.724, 6.603, 8.376], [10.631, 2.723, 5.834], [4.93, 8.657, 0.433], [10.073, 0.767, 10.108], [1.293, 9.062, 7.479], [0.141, 11.319, 3.024], [6.805, 11.468, 10.454], [3.249, 8.889, 4.805], [4.172, 1.407, 10.271], [8.803, 10.697, 0.867], [11.376, 2.798, 9.069], [2.573, 9.049, 10.875], [1.6, 0.577, 7.986], [5.316, 10.892, 5.356], [9.003, 6.775, 5.4], [7.381, 10.953, 7.264], [0.632, 11.033, 5.554], [3.432, 6.726, 6.349], [11.281, 5.816, 0.391], [1.39, 4.143, 6.413], [0.166, 9.715, 9.881], [6.858, 2.782, 10.977], [6.633, 2.087, 6.006], [4.41, 3.692, 3.065], [1.916, 5.898, 8.563], [2.49, 2.088, 1.7], [4.37, 3.562, 5.931], [9.383, 1.884, 2.203], [6.83, 2.376, 2.922], [0.232, 9.044, 0.914], [1.483, 11.258, 0.068], [4.831, 11.164, 7.938], [8.026, 4.788, 0.905], [6.234, 8.935, 9.502], [9.718, 0.046, 5.034], [2.359, 3.778, 11.229], [6.025, 3.769, 7.935], [2.195, 6.433, 4.186], [0.191, 2.602, 0.49], [7.955, 7.87, 7.844], [5.432, 5.154, 0.783], [9.421, 3.371, 10.778], [2.855, 6.763, 0.637], [7.642, 9.555, 3.743], [7.747, 5.157, 9.832], [10.226, 9.945, 7.796], [6.826, 4.712, 5.62], [8.819, 2.297, 8.401], [8.516, 8.167, 11.269], [11.031, 7.479, 8.514], [10.517, 4.953, 7.448], [5.072, 0.005, 2.141], [8.901, 4.534, 3.808], [2.89, 1.016, 4.461], [10.234, 6.55, 2.94], [6.972, 7.378, 2.112]], "Si": [[11.281, 4.127, 6.272], [1.554, 3.266, 1.06], [3.487, 7.272, 4.795], [9.743, 5.844, 4.319], [5.874, 10.539, 6.83], [11.032, 10.745, 4.411], [9.913, 2.308, 9.6], [5.955, 3.546, 6.309], [3.374, 8.26, 0.642], [1.084, 9.69, 11.224], [7.891, 4.044, 10.98], [11.459, 9.036, 8.397], [6.363, 8.06, 8.148]]}}, "run_times": ["melt and quench on the learned potential PET-MAD-S 1.6 (with VASP's single points, to correct its pressure), 6 runs (99 atoms): 4,130 to 14,236 s each on 4 vCPUs (AMD EPYC, Intel Xeon).", "r²SCAN+rVV10 relaxation in VASP, 6 runs (99 atoms): 595 to 1,470 s each on 16 vCPUs (AMD EPYC, Intel Xeon).", "r²SCAN response to a field in VASP, 4 runs (99 atoms): 2,711 to 4,017 s each on 16 vCPUs (AMD EPYC).", "r²SCAN+rVV10 force constants in VASP, 4 runs (99 atoms): 881 to 1,684 s each on 16 vCPUs (AMD EPYC, Intel Xeon).", "r²SCAN+rVV10 elastic constants in VASP, 6 runs (99 atoms): 1,146 to 3,810 s each on 16 vCPUs (AMD EPYC, Intel Xeon).", "HSE06 levels in VASP, 4 runs (99 atoms): 449 to 1,712 s each on 16 vCPUs (AMD EPYC, Intel Xeon).", "r²SCAN optical spectrum in VASP, 4 runs (99 atoms): 809 to 2,318 s each on 16 vCPUs (AMD EPYC, Intel Xeon)."]}